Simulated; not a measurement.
{"formula": "Ga2Te2S", "space_group": "Cc", "property": "band gap", "method": {"name": "HSE06, without phonons or spin–orbit coupling, but for the values that name the coupling", "program": "dft", "known_error": "In our tests on 150 semiconductors to which it gave 1 to 4 eV, HSE06 missed the measured gap by 0.3 eV on average, and was up to about 1 eV too narrow in ionic ones."}, "notes": ["The change that spin–orbit coupling makes to the gap is from HSE06 made self-consistent with it.", "In our tests on 16 gaps under 4 eV, HSE06 with the coupling was 0.2 eV narrower than measured on average, and it can be 1 eV narrower in an ionic crystal."], "values": {"band_gap_eV": 2.25, "gap_type": "direct", "valence_top_at": "Γ", "conduction_bottom_at": "Γ", "least_direct_gap_eV": 2.25, "band_gap_with_spin_orbit_eV": 2.04, "least_direct_gap_with_spin_orbit_eV": 2.04}, "structure": {"cell": {"a": 12.125, "b": 6.953, "c": 7.892, "beta": 120.95}, "sites": [["Ga", "4a", 0, 0.0535, 0], ["Ga", "4a", 0.151, 0.3874, 0.4987], ["Te", "4a", 0.0086, 0.4153, 0.1098], ["Te", "4a", 0.3525, 0.3875, 0.1133], ["S", "4a", 0.1899, 0.0906, 0.6217]], "relaxed_in": "r²SCAN+rVV10", "starting_structure": "a calculated one from the Open Quantum Materials Database"}, "ground_state": {"method": "r²SCAN+rVV10", "program": "dft", "energy_above_hull_meV_per_atom": 33, "band_gap_eV": 1.77, "band_gap_with_spin_orbit_eV": 1.6, "magnetic_order": "none"}, "run_times": {"this_property": ["HSE06 single point with band energies, 2 runs (10 atoms): 13 s (16 k-points, bands at 1 k-point) and 23 s (36 k-points, bands at 4 k-points) on 16 vCPUs (AMD EPYC).", "HSE06+SOC single point with band energies (10 atoms, 16 k-points, bands at 1 k-point): 74 s on 16 vCPUs (AMD EPYC).", "Together these used 29 vCPU-minutes."]}}